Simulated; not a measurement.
{"formula": "Mg2As2O7", "space_group": "C2/m", "property": "band gap under pressure", "method": {"name": "r²SCAN, from cells of slightly less and more volume with the shape and atoms relaxed, at 0 K", "program": "dft", "known_error": "In our tests of r²SCAN on nine mostly stiff crystals without moments, the gap's dE/d ln V was on average 1.0 eV from the measured one and its dE/dP 7 meV per GPa, though a soft crystal's error per GPa can be many times that."}, "notes": ["The remaining notes are on the crystal's structure and ground state.", "The gap in r²SCAN is typically 20 to 30% too narrow, by our tests."], "values": {"gap_slope_with_pressure_meV_per_GPa": 46.9, "gap_slope_with_log_volume_eV": -5.35, "least_direct_gap_slope_with_log_volume_eV": -5.35, "hydrostatic_bulk_modulus_GPa": 114}, "structure": {"cell": {"a": 6.564, "b": 8.528, "c": 4.773, "beta": 103.41}, "sites": [["Mg", "4g", 0, 0.3109, 0], ["As", "4i", 0.2344, 0, 0.4014], ["O", "2c", 0, 0, 0.5], ["O", "4i", 0.4025, 0, 0.7255], ["O", "8j", 0.2338, 0.1639, 0.2093]], "relaxed_in": "r²SCAN", "starting_structure": "a measured one from the Crystallography Open Database"}, "ground_state": {"method": "r²SCAN", "program": "dft", "energy_above_hull_meV_per_atom": 0, "band_gap_eV": 4.31, "magnetic_order": "none"}, "notes_on_the_results": {"notes": ["With 2% less and more volume (steps of 0.02 in ln V), and the shape and atoms relaxed, the pressure changes by +2.38 and −2.18 GPa, which is a bulk modulus of 114 GPa. Each 1% of volume changes a by 0.43%, b by 0.38% and c by 0.25%, and the angles too.", "The r²SCAN gap changes by +109 meV when squeezed and by −105 meV when stretched, so dE/d ln V is −5.35 eV and dE/dP is 46.9 meV per GPa.", "The gap stays direct, so the least direct gap has nearly the same slope."]}, "run_times": {"this_property": ["r²SCAN relaxation in a fixed cell, 7 runs (11 atoms, 288 k-points): from 8 s (1 step) to 69 s (6 steps) on 16 vCPUs, summing to 2.9 min.", "r²SCAN single point with band energies, 3 runs (11 atoms, 80 k-points, bands at 67 k-points): 6 s each on 4 vCPUs (AMD EPYC), summing to 18 s.", "Together these used 48 vCPU-minutes."]}}